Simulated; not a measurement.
{"formula": "FeP2O6", "space_group": "C2/c", "property": "magnetic ground state among collinear orders", "method": {"name": "r²SCAN+U (U = 2.5 eV on Fe)", "program": "dft", "known_error": "On oxides and halides with a U in our tests, it told rightly whether a magnet has a net moment or is an antiferromagnet in 158 of 184, missed measured ordered moments by 0.3 μB on average, and gave an order to 10 of 11 that really have none. Its competing phases and elements may have used one too. Put on one zero, their energies agreed within 0.13 meV per atom in nine of ten, but about one magnetic run in fifty ended in another state."}, "notes": ["The moments are spins alone, and a site's is that within a sphere whose radius is about 0.4 of its atom's shortest bond.", "A label such as Fe1 counts that element's sites, in the structure's order.", "In our tests on oxides, the gap in r²SCAN with a U missed measured ones by 0.5 eV on average, and was about as often too wide as too narrow."], "caution": "Some of these results are doubtful; see the notes after them.", "values": {"magnetic_order": "antiferromagnetic", "kind_of_order_is_decided_in_this_method": true, "net_moment_μB_per_formula_unit": 0.0, "site_moments_μB": {"Fe1": [3.45, -3.45], "Fe2": [3.48, -3.48], "O2": [0.03, -0.03], "O5": [0.03, -0.03]}, "list_of_orders": [{"order": "the ground state's order (spins opposed in none of the Fe1–Fe2 pairs at 3.29 Å, all of the Fe2–Fe2 pairs at 5.06 Å and none of the Fe1–Fe1 pairs at 5.65 Å)", "energy_meV_per_magnetic_atom": -1.5}, {"order": "parallel spins", "energy_meV_per_magnetic_atom": 0}, {"order": "spins opposed in half of the Fe1–Fe2 pairs at 3.29 Å, all of the Fe2–Fe2 pairs at 5.06 Å and all of the Fe1–Fe1 pairs at 5.65 Å", "energy_meV_per_magnetic_atom": 0.2}, {"order": "spins opposed in all of the Fe1–Fe2 pairs at 3.29 Å, all of the Fe2–Fe2 pairs at 5.06 Å and none of the Fe1–Fe1 pairs at 5.65 Å", "energy_meV_per_magnetic_atom": 1.9}]}, "structure": {"cell": {"a": 11.972, "b": 8.397, "c": 9.97, "beta": 118.84}, "sites": [["Fe", "4c", 0.25, 0.25, 0], ["Fe", "4e", 0, 0.5501, 0.25], ["P", "8f", 0.0108, 0.2352, 0.4779], ["P", "8f", 0.1942, 0.0056, 0.6974], ["O", "8f", 0.0371, 0.3744, 0.4083], ["O", "8f", 0.0452, 0.2591, 0.9166], ["O", "8f", 0.0777, 0.113, 0.1548], ["O", "8f", 0.1401, 0.1362, 0.5644], ["O", "8f", 0.2029, 0.4197, 0.8187], ["O", "8f", 0.2273, 0.077, 0.8471]], "relaxed_in": "r²SCAN+U (U = 2.5 eV on Fe)", "starting_structure": "a measured one from the Crystallography Open Database"}, "ground_state": {"method": "r²SCAN+U", "program": "dft", "energy_above_hull_meV_per_atom": 0}, "notes_on_the_results": {"notes": ["By their coarse meshes of k-points, the list's energies can be several meV off.", "Spins are parallel out to 3.29 Å, and opposed in all of the Fe2–Fe2 pairs at 5.06 Å and in all of the Fe1–Fe2 pairs at 5.36 Å. The spins form alternating (1 0 −1) layers, 4.6 Å apart.", "This is the lowest state found from ten collinear starts. The list's distances and energies, per Fe, are from rougher runs with fewer k-points, on the structure relaxed from parallel spins. With the full k-points, and relaxed only where that promised a gain, this state lies 1.5 meV per Fe below parallel spins. Relaxing this order promised next to no gain, so its structure is the one to which the parallel start relaxed. The list leaves out further states, from +0.2 up.", "The electrons with a U may settle in several states, and this is the lowest that a search found in this cell."]}}